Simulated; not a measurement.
{"formula": "Mg2AuInS4", "space_group": "I-42m", "property": "band gap under pressure", "method": {"name": "r²SCAN, from cells of slightly less and more volume with the shape and atoms relaxed, at 0 K", "program": "dft", "known_error": "In our tests of r²SCAN on nine mostly stiff crystals without moments, the gap's dE/d ln V was on average 1.0 eV from the measured one and its dE/dP 7 meV per GPa, though a soft crystal's error per GPa can be many times that."}, "notes": ["The slopes leave out spin–orbit coupling, which can change them.", "The remaining notes are on the crystal's structure and ground state.", "The gap in r²SCAN is typically 20 to 30% too narrow, by our tests.", "With spin–orbit coupling a gap in r²SCAN is usually too narrow, so it needn't be nearer the real one than the gap without."], "caution": "Some of these results are doubtful; see the notes after them.", "values": {"gap_slope_with_pressure_meV_per_GPa": 48.8, "gap_slope_with_log_volume_eV": -3.09, "least_direct_gap_slope_with_log_volume_eV": -3.09, "hydrostatic_bulk_modulus_GPa": 63.3}, "structure": {"cell": {"a": 5.773, "c": 11.212}, "sites": [["Mg", "4d", 0, 0.5, 0.25], ["Au", "2a", 0, 0, 0], ["In", "2b", 0, 0, 0.5], ["S", "8i", 0.2454, 0.2454, 0.3708]], "relaxed_in": "r²SCAN", "starting_structure": "a calculated one from the Alexandria database"}, "ground_state": {"method": "r²SCAN", "program": "dft", "energy_above_hull_meV_per_atom": 90, "band_gap_eV": 1.57, "band_gap_with_spin_orbit_eV": 1.44, "magnetic_order": "none"}, "notes_on_the_results": {"notes": ["With 2% less and more volume (steps of 0.02 in ln V), and the shape and atoms relaxed, the pressure changes by +1.32 and −1.21 GPa, which is a bulk modulus of 63.3 GPa. Each 1% of volume changes a by 0.30% and c by 0.39%.", "The r²SCAN gap changes by +62 meV when squeezed and by −61 meV when stretched, so dE/d ln V is −3.09 eV and dE/dP is 48.8 meV per GPa.", "The gap stays direct, so the least direct gap has nearly the same slope.", "A small strain leads to a lower energy, so the structure may be unstable, and these results are for it with its symmetry kept."]}, "run_times": {"this_property": ["r²SCAN relaxation in a fixed cell, 5 runs (8 atoms, 200 k-points): from 14 s (1 step) to 22 s (3 steps) on 4 vCPUs (AMD EPYC), summing to 88 s.", "r²SCAN single point with band energies, 3 runs (8 atoms, 75 k-points, bands at 37 k-points): 14 to 18 s each on 4 vCPUs (AMD EPYC), summing to 46 s.", "Together these used 8.9 vCPU-minutes."]}}